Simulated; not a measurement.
{"formula": "Al(OH)3", "space_group": "P2_12_12_1", "property": "Pockels effect", "method": {"name": "r²SCAN perturbation theory for χ⁽²⁾, the Raman tensors, the Born charges and the vibrations at Γ, in a clamped cell at 0 K and at low optical frequency", "program": "The DFT code, with our own scripts for combining those by Veithen, Gonze and Ghosez's formula", "known_error": "In our tests on ten bulk crystals with gaps over 1.5 eV in r²SCAN, a main entry was typically 16% from the measured one and 0.6 to 1.3 times it, but three or four times off against films of AlN and GaN, and other entries were rougher."}, "notes": ["r is in Voigt's notation, with x, y and z along a, b and c. Symmetry gives the entries that aren't listed, and all change sign in the inverted crystal.", "Each largest value is over all polarisations of the light and directions of the field. The field's sense, which isn't given, is the one that makes r positive, and its parts' signs follow that.", "A field E changes the refractive index n by −n³rE/2.", "The groups that contain hydrogen are held in one orientation here. In a real crystal such groups often turn or are disordered, which can average their share of the effect away.", "The remaining notes are on the crystal's structure and ground state.", "The gap in r²SCAN is typically 20 to 30% too narrow, by our tests."], "structure": {"cell": {"a": 5.055, "b": 5.12, "c": 7.238}, "sites": [["Al", "4a", 0.2477, -0.0002, 0.4995], ["O", "4a", 0.07, 0.3163, 0.4373], ["O", "4a", 0.0826, 0.3194, 0.0569], ["O", "4a", 0.1352, 0.0357, 0.75], ["H", "4a", 0.0362, 0.1987, 0.7531], ["H", "4a", 0.0779, 0.3294, 0.3017], ["H", "4a", 0.2112, 0.4556, 0.0222]], "relaxed_in": "r²SCAN", "starting_structure": "a calculated one from the Materials Project"}, "values": {"largest_r_pm_per_V": 0.31, "largest_n3r_pm_per_V": 1.4, "largest_n3r_over_the_permittivity_along_the_field_pm_per_V": 0.21, "of_the_largest_r": {"light_polarised": "at θ = 52° from z and φ = 53° from x", "field": "at θ = 61° from z and φ = −149° from x", "electrons_part_pm_per_V": 0.05, "ions_part_pm_per_V": 0.27, "clamped_permittivity_along_the_field": 6.58, "vibrations_that_give_most": [{"frequency_cm-1": 212, "part_pm_per_V": 0.13, "kinetic_energy": "88% on O"}, {"frequency_cm-1": 298, "part_pm_per_V": 0.1, "kinetic_energy": "88% on O"}]}, "of_the_largest_n3r_over_the_permittivity": {"light_polarised": "at θ = 51° from z and φ = 48° from x", "field": "at θ = 63° from z and φ = −136° from x", "refractive_index": 1.645, "r_pm_per_V": 0.31, "electrons_part_pm_per_V": 0.05, "ions_part_pm_per_V": 0.26, "clamped_permittivity_along_the_field": 6.43, "vibrations_that_give_most": [{"frequency_cm-1": 212, "part_pm_per_V": 0.12, "kinetic_energy": "88% on O"}, {"frequency_cm-1": 298, "part_pm_per_V": 0.08, "kinetic_energy": "88% on O"}]}, "r_pm_per_V": {"r41": 0.3, "r63": -0.26, "r52": 0.24}, "electrons_parts_pm_per_V": {"r41": 0.09, "r63": 0.09, "r52": 0.09}, "ions_parts_pm_per_V": {"r41": 0.22, "r63": -0.35, "r52": 0.16}, "refractive_indices_for_light_polarised": {"along a": 1.63, "along b": 1.647, "along c": 1.654}}, "measured": ["Measured on Al(OH)3 (P21/c): refractive index 1.57 (mean index).", "Measured on Al(OH)3 (bayerite, P21/c): refractive index 1.58 (average index).", "Measured on Al(OH)3 (phase not stated): refractive index 1.57 (powder).", "Measured on Al(OH)3 (bayerite, P21/c): refractive index 1.583 (at 589 nm, average index).", "Measured on Al(OH)3 (gibbsite, P21/c): refractive index 1.57 (at 589 nm, single value)."], "ground_state": {"method": "r²SCAN", "program": "dft", "energy_above_hull_meV_per_atom": 0, "magnetic_order": "none"}, "notes_on_the_results": {"notes": ["The electrons' response keeps r²SCAN's own gap, which is about 6.7 eV on its k-mesh, though a mesh can miss the band edges. The cell is clamped, as above its acoustic resonances, so the part that a piezoelectric strain adds is left out.", "The product n³r is largest for about the same light and field as r."]}, "run_times": {"this_property": ["r²SCAN DFPT Raman tensors and χ⁽²⁾ with their ground state (28 atoms, 3×3×3 k-mesh, 60-point k-mesh for the density and further k-points of its own for the field's response): 19 s on 16 vCPUs (AMD EPYC).", "r²SCAN DFPT Γ-point phonons, permittivity and Born charges with their ground state (28 atoms, 72 k-points, further k-points of its own for the field's response): 46 s on 16 vCPUs (AMD EPYC).", "Together these used 17 vCPU-minutes."]}}